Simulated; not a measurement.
{"material": "amorphous SiO₂/largely crystalline HfO₂ with an oxide layer of 75% Y and 25% Eu", "family": "dipole layers between amorphous silica and largely crystalline hafnia", "design": {"dopant": "Y", "codopant": "Eu", "share": 25}, "added_cations_1e14_per_cm2": {"Eu": 1.81, "Y": 5.44}, "method": "Learned potentials made this structure. NEP89 quenched the two films, and PET-MAD relaxed them, and then, with every mass set to 25 u, melted the middle of the stack at 5000 K, held it at 3200 K for 4.5 ps, cooled it to 1400 K in 9 ps and then to 100 K, and relaxed it. r²SCAN in VASP at 420 eV (PAW, Γ point, dipole correction) then relaxed it for up to 12 steps, towards 0.12 eV/Å. Atoms tagged 0 stayed where the potentials put them, and those tagged 2 moved as one body. A threshold shift is the vacuum step of a blank, which is the same stack with a layer of HfO₂, less this stack's. The learned potential is poor for open 4f shells, so it melted Y in place of Eu, and only the DFT relaxation tells the two apart. There Eu is trivalent, with its 4f electrons held in the core, so their levels are left out of the gap. Our DFT code has no PAW file of Eu, Gd or Yb with 4f in the core, so VASP calculated these cells. The undoped ones are our DFT code's.", "check_against_measurements": "This method missed its check: for six elements, differences between mean shifts were 0.32 V off, where 0.25 was allowed and predicting no change gives 0.44. That supports a large change's direction, and not its size. The other quantities are unchecked. No measured shift was compared for Eu. Measured with Y alone, in other stacks: −0.14 V for 0.1 nm of its oxide, and −0.22 V for 0.7 nm (Zheng et al., IEEE Transactions on Electron Devices, 2022).", "limits": "There is no silicon channel, gate metal or fixed charge, and the layer was put at the interface by hand. The potentials have no explicit long-range electrostatics. PET-MAD's energies favour large dipoles more than r²SCAN's do, so it probably exaggerates differences between layers. The slab's free faces can set its gap. The melt's height is fixed by an assumed volume for each oxide, which the added thickness mostly repeats.", "note": "This is one small glass. Its step scatters from glass to glass by 0.6 to 1.2 V, depending on the layer, so only the mean of many is a prediction. A state's shares are of its weight inside VASP's PAW spheres, and another division would give other shares.", "zero_of_the_shifts": "The blank only adds HfO₂ to HfO₂, which should shift nothing, yet its vacuum step lies 0.26 ± 0.05 V from that of the stack with no layer, for an unknown cause. So the zero of these shifts is unsure by about that much, and those from the blank were mostly more negative than the measured ones.", "threshold_shift_of_all_cells_V": {"mean": -0.601, "standard_error": 0.073, "cells": 128, "mean_from_the_stack_with_no_layer": -0.336}, "r2SCAN": {"vacuum_step_hafnia_less_silica_eV": -1.033, "slab_gap_eV": 4.279, "highest_filled_state_shares": {"Si": 0.0, "O": 0.97, "Hf": 0.0, "Y": 0.01, "Eu": 0.01}, "lowest_empty_state_shares": {"Si": 0.0, "O": 0.14, "Hf": 0.85, "Y": 0.0, "Eu": 0.0}, "threshold_shift_V": -1.059, "largest_force_left_eV_per_angstrom": 0.074, "dopants": {"Eu": {"effective_coordination_number": 4.34, "oxygen_bond_angstrom": 2.275, "share_of_its_oxygens_on_Si": 0.5, "share_of_its_oxygens_on_Hf": 0.5}, "Y": {"effective_coordination_number": 5.48, "oxygen_bond_angstrom": 2.287, "share_of_its_oxygens_on_Si": 0.48, "share_of_its_oxygens_on_Hf": 0.52}}, "Si_O_Si_bridges": 41, "oxygens_on_one_Si": 14, "O_O_bonds": 0}, "structure_from_the_learned_potentials": {"cell_angstrom": [10.5, 10.5, 29.0], "elements": "Si O Si Si Si O O O O Si O O Si O O O O O Si O O Si O O Si Si O Si O Si O O O O Si O O Si O Si O O O Si Si O Si Si Si O Si O O O Si O O O O O O O O Si O O O O O Si O O O Hf Hf Hf Hf Hf Hf O Hf O Hf O O O O O Hf Hf O O O O Hf O O O Hf O O O O O Hf O O O O Hf Hf Hf Hf O O O O O O O O Hf O Hf O O O Hf O O O O Hf O O O O Hf O Hf O O Hf O O O O O O O Y O O O O Y Y Y Eu Y O O Y Eu", "tags": "11110110001110111110001100100110001001000111100100111100011001000011011112122121111121212221122221111212121121221211221111211221112211222222122211111111111111111111", "positions_angstrom": [[0.218, 4.44, 13.452], [9.162, 7.515, 10.301], [5.596, 9.009, 10.971], [2.176, 7.069, 9.326], [8.864, 7.868, 6.256], [0.185, 1.591, 11.745], [1.247, 5.777, 9.754], [5.533, 2.681, 6.593], [7.373, 4.471, 5.953], [2.384, 2.802, 8.808], [8.532, 0.855, 15.177], [9.372, 4.39, 10.16], [4.299, 4.878, 11.762], [10.433, 10.126, 8.484], [2.254, 8.51, 13.169], [8.888, 1.176, 9.743], [0.723, 4.296, 11.919], [3.213, 1.649, 9.645], [7.904, 7.454, 9.334], [9.747, 3.645, 5.304], [7.304, 3.575, 8.397], [9.928, 2.061, 5.684], [6.388, 10.053, 11.917], [1.566, 2.979, 16.563], [4.35, 5.27, 8.713], [6.373, 3.944, 7.103], [2.285, 7.971, 10.677], [0.784, 9.171, 7.472], [3.167, 4.187, 8.594], [2.129, 4.308, 15.751], [1.649, 3.877, 14.18], [6.188, 0.344, 5.574], [8.029, 0.079, 7.42], [1.421, 7.861, 8.157], [0.475, 4.474, 10.321], [2.064, 2.247, 7.345], [4.922, 0.519, 7.927], [6.407, 1.194, 11.907], [10.311, 8.581, 6.335], [8.949, 4.845, 6.086], [3.718, 6.763, 8.792], [3.712, 4.373, 15.932], [5.567, 5.15, 12.758], [8.405, 4.66, 8.897], [4.626, 0.815, 9.5], [1.906, 10.106, 6.788], [2.13, 1.106, 6.212], [9.293, 0.915, 11.33], [5.07, 1.144, 6.427], [5.334, 5.141, 7.444], [1.466, 9.365, 14.395], [4.704, 8.08, 11.99], [5.725, 1.578, 10.442], [7.449, 5.896, 9.244], [7.746, 10.481, 5.814], [3.649, 1.097, 5.628], [9.071, 6.394, 5.58], [4.898, 5.06, 10.241], [5.784, 1.799, 13.249], [9.815, 1.931, 7.313], [0.899, 1.515, 5.213], [4.46, 9.838, 10.142], [9.45, 4.824, 7.643], [9.256, 0.728, 8.252], [8.181, 7.773, 7.74], [7.981, 8.925, 5.374], [3.196, 6.064, 12.209], [7.98, 1.696, 12.051], [8.751, 1.072, 5.097], [3.107, 7.676, 12.059], [6.599, 8.244, 9.964], [1.082, 3.132, 9.664], [2.137, 4.182, 19.198], [7.047, 9.103, 23.474], [5.487, 7.902, 17.384], [8.797, 6.519, 22.375], [5.294, 1.268, 22.373], [3.577, 5.586, 19.597], [5.295, 6.517, 22.376], [3.706, 6.83, 18.035], [6.827, 5.156, 19.716], [7.298, 0.751, 18.088], [8.73, 2.257, 18.386], [7.716, 7.692, 13.555], [1.794, 10.398, 23.844], [7.272, 4.88, 15.097], [0.05, 5.111, 21.896], [1.752, 6.424, 20.237], [0.046, 9.106, 23.475], [1.795, 6.518, 22.38], [0.042, 10.36, 21.891], [1.716, 1.11, 20.209], [7.488, 3.414, 19.304], [3.544, 10.355, 21.889], [0.046, 3.854, 23.477], [7.047, 2.38, 22.085], [1.793, 2.704, 23.9], [5.293, 6.386, 20.331], [8.76, 7.584, 18.484], [4.992, 4.367, 18.68], [8.72, 6.112, 20.129], [8.797, 7.955, 23.902], [0.085, 1.043, 17.953], [5.295, 10.396, 23.846], [7.22, 10.198, 19.821], [0.047, 7.636, 22.085], [6.103, 9.342, 16.087], [6.022, 2.726, 16.246], [8.794, 10.397, 23.85], [3.476, 10.435, 19.666], [8.797, 1.268, 22.375], [3.546, 9.104, 23.473], [0.09, 10.095, 19.591], [1.795, 7.958, 23.903], [5.37, 0.61, 20.226], [1.907, 9.157, 19.372], [7.048, 10.354, 21.889], [3.545, 7.63, 22.088], [6.885, 8.478, 18.742], [8.937, 8.958, 20.063], [5.325, 6.59, 15.724], [5.516, 4.599, 16.721], [0.045, 2.388, 22.082], [1.65, 2.37, 18.533], [1.291, 5.624, 16.121], [7.047, 7.63, 22.086], [8.793, 5.146, 23.847], [6.386, 6.322, 14.081], [8.856, 0.995, 20.177], [3.414, 1.384, 18.219], [5.296, 2.704, 23.899], [3.542, 5.103, 21.893], [0.216, 5.132, 19.772], [6.842, 6.02, 17.884], [7.043, 5.104, 21.891], [3.545, 2.381, 22.086], [5.294, 5.145, 23.849], [3.544, 3.852, 23.477], [8.797, 2.705, 23.902], [1.793, 1.27, 22.371], [9.115, 3.237, 16.677], [5.296, 7.955, 23.9], [7.046, 3.852, 23.475], [1.795, 5.147, 23.856], [2.078, 8.929, 15.816], [9.273, 9.894, 11.789], [3.554, 3.482, 11.916], [9.696, 3.33, 14.063], [10.255, 6.131, 18.097], [10.376, 8.97, 14.304], [10.487, 1.667, 15.525], [10.256, 8.842, 17.973], [10.137, 5.891, 13.77], [10.315, 3.27, 19.283], [1.595, 0.521, 14.168], [9.428, 5.423, 16.011], [7.452, 2.623, 14.449], [1.647, 7.703, 17.489], [5.37, 0.752, 17.057], [8.216, 9.186, 15.17], [8.532, 7.441, 16.433], [4.456, 9.457, 18.188], [9.623, 7.918, 12.35], [2.062, 2.103, 12.473]]}, "structure_after_r2SCAN": {"cell_angstrom": [10.5, 10.5, 29.0], "elements": "Si O Si Si Si O O O O Si O O Si O O O O O Si O O Si O O Si Si O Si O Si O O O O Si O O Si O Si O O O Si Si O Si Si Si O Si O O O Si O O O O O O O O Si O O O O O Si O O O Hf Hf Hf Hf Hf Hf O Hf O Hf O O O O O Hf Hf O O O O Hf O O O Hf O O O O O Hf O O O O Hf Hf Hf Hf O O O O O O O O Hf O Hf O O O Hf O O O O Hf O O O O Hf O Hf O O Hf O O O O O O O Y O O O O Y Y Y Eu Y O O Y Eu", "tags": "11110110001110111110001100100110001001000111100100111100011001000011011112122121111121212221122221111212121121221211221111211221112211222222122211111111111111111111", "positions_angstrom": [[0.413, 4.578, 13.272], [9.28, 7.568, 10.22], [5.68, 9.044, 10.959], [2.179, 7.055, 9.3], [8.864, 7.868, 6.256], [0.147, 1.683, 11.73], [1.228, 5.767, 9.619], [5.533, 2.681, 6.593], [7.373, 4.471, 5.953], [2.384, 2.802, 8.808], [8.648, 1.027, 14.919], [9.373, 4.374, 10.153], [4.452, 4.882, 11.717], [10.433, 10.126, 8.484], [2.433, 8.564, 13.095], [8.874, 1.188, 9.729], [0.893, 4.34, 11.758], [3.195, 1.634, 9.662], [7.968, 7.478, 9.33], [9.747, 3.645, 5.304], [7.304, 3.575, 8.397], [9.928, 2.061, 5.684], [6.407, 10.11, 11.929], [1.677, 3.13, 16.296], [4.35, 5.27, 8.713], [6.373, 3.944, 7.103], [2.305, 7.911, 10.684], [0.784, 9.171, 7.472], [3.167, 4.187, 8.594], [2.283, 4.454, 15.519], [1.828, 4.012, 13.963], [6.188, 0.344, 5.574], [8.029, 0.079, 7.42], [1.421, 7.861, 8.157], [0.477, 4.476, 10.217], [2.064, 2.247, 7.345], [4.922, 0.519, 7.927], [6.394, 1.252, 11.922], [10.311, 8.581, 6.335], [8.949, 4.845, 6.086], [3.718, 6.763, 8.792], [3.864, 4.488, 15.701], [5.77, 5.141, 12.633], [8.4, 4.663, 8.902], [4.628, 0.812, 9.502], [1.906, 10.106, 6.788], [2.13, 1.106, 6.212], [9.269, 0.993, 11.325], [5.07, 1.144, 6.427], [5.334, 5.141, 7.444], [1.667, 9.468, 14.294], [4.832, 8.042, 11.941], [5.703, 1.596, 10.445], [7.49, 5.924, 9.283], [7.746, 10.481, 5.814], [3.649, 1.097, 5.628], [9.071, 6.394, 5.58], [4.991, 5.077, 10.182], [5.815, 1.824, 13.293], [9.815, 1.931, 7.313], [0.899, 1.515, 5.213], [4.492, 9.836, 10.153], [9.45, 4.824, 7.643], [9.256, 0.728, 8.252], [8.181, 7.773, 7.74], [7.981, 8.925, 5.374], [3.338, 6.05, 12.183], [7.954, 1.807, 11.986], [8.751, 1.072, 5.097], [3.223, 7.654, 12.022], [6.697, 8.317, 9.952], [1.047, 3.102, 9.594], [2.256, 4.329, 18.88], [7.179, 9.249, 23.1], [5.615, 8.069, 17.068], [8.929, 6.665, 22.001], [5.426, 1.413, 21.998], [3.722, 5.709, 19.275], [5.427, 6.663, 22.002], [3.879, 6.957, 17.733], [6.968, 5.314, 19.395], [7.398, 0.915, 17.735], [8.825, 2.406, 18.06], [7.907, 7.771, 13.292], [1.926, 10.544, 23.469], [7.444, 5.102, 14.849], [0.182, 5.256, 21.522], [1.883, 6.58, 19.852], [0.178, 9.252, 23.101], [1.927, 6.663, 22.005], [0.174, 10.506, 21.516], [1.842, 1.269, 19.87], [7.622, 3.579, 18.979], [3.676, 10.501, 21.514], [0.178, 4.0, 23.102], [7.179, 2.526, 21.71], [1.925, 2.85, 23.526], [5.429, 6.54, 19.983], [8.884, 7.76, 18.169], [5.144, 4.51, 18.403], [8.85, 6.281, 19.799], [8.929, 8.101, 23.528], [0.192, 1.196, 17.62], [5.427, 10.542, 23.471], [7.329, 10.372, 19.453], [0.179, 7.782, 21.71], [6.229, 9.455, 15.731], [6.227, 2.975, 16.019], [8.926, 10.542, 23.475], [3.613, 10.607, 19.304], [8.929, 1.414, 22.0], [3.678, 9.249, 23.099], [0.212, 10.254, 19.251], [1.927, 8.103, 23.529], [5.495, 0.789, 19.882], [2.038, 9.339, 19.07], [7.18, 10.499, 21.515], [3.677, 7.776, 21.713], [7.017, 8.653, 18.397], [9.045, 9.143, 19.716], [5.442, 6.742, 15.434], [5.66, 4.802, 16.464], [0.177, 2.534, 21.708], [1.753, 2.523, 18.233], [1.464, 5.784, 15.876], [7.179, 7.776, 21.711], [8.925, 5.292, 23.472], [6.525, 6.487, 13.827], [8.972, 1.156, 19.822], [3.507, 1.532, 17.868], [5.428, 2.85, 23.525], [3.674, 5.249, 21.519], [0.348, 5.271, 19.424], [6.98, 6.188, 17.573], [7.175, 5.25, 21.517], [3.677, 2.527, 21.711], [5.426, 5.291, 23.475], [3.676, 3.998, 23.102], [8.929, 2.85, 23.528], [1.925, 1.415, 21.997], [9.205, 3.395, 16.371], [5.428, 8.101, 23.525], [7.178, 3.998, 23.1], [1.927, 5.293, 23.481], [2.334, 9.061, 15.687], [9.238, 9.986, 11.838], [3.737, 3.481, 11.835], [9.838, 3.534, 13.876], [10.353, 6.284, 17.783], [10.578, 9.11, 14.186], [10.608, 1.792, 15.281], [10.406, 8.981, 17.676], [10.376, 6.062, 13.527], [10.43, 3.426, 18.926], [1.818, 0.607, 14.021], [9.558, 5.605, 15.73], [7.611, 2.856, 14.258], [1.788, 7.802, 17.302], [5.438, 0.931, 16.584], [8.333, 9.374, 14.838], [8.644, 7.636, 16.134], [4.603, 9.612, 17.87], [9.863, 8.009, 12.222], [2.183, 2.084, 12.262]]}, "run_times": ["melt and quench of 2 cells with the learned potential PET-MAD, 64 runs (164 atoms): 2,312 to 5,777 s each on 4 vCPUs (AMD EPYC, Intel Xeon).", "r²SCAN relaxation in VASP, 128 runs (164 atoms): 1,114 to 4,416 s each on 16 vCPUs (AMD EPYC, Intel Xeon).", "HSE06 single point in VASP, 4 runs (164 atoms): 1,417 to 2,151 s each on 16 vCPUs (AMD EPYC)."]}